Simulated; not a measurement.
{"formula": "HfZrTiNi4As4", "space_group": "Pm", "property": "Bader charges", "method": {"name": "r²SCAN, with Bader's analysis of the density", "program": "our DFT code", "known_error": "In our tests on over 100 crystals, our DFT code's and VASP's mean charges of an element differed by 0.01 e in the median, and by about 0.3 e at most, in perchlorates, where our DFT code's match a calculation with all the electrons."}, "notes": ["Sites are numbered by element in the order of the structure's list, and are given only where an element's atoms differ by 0.05 e or more.", "A Bader charge is not an oxidation state: in a salt it's usually smaller, and in an alloy it also counts how the atoms share the space.", "Our own script averages the atoms' charges, and gives any maximum of the density on a bond between two like atoms of a non-metal or metalloid to those atoms.", "Electrons between the atoms, as in an electride, count as an atom's unless the density has a maximum there.", "The values leave out spin–orbit coupling."], "values": {"mean_charges_e": {"Hf": 1.71, "Zr": 1.62, "Ti": 1.4, "Ni": -0.2, "As": -0.98}, "charges_of_unlike_sites_e": {"Ni1": -0.23, "Ni2": -0.21, "Ni3": -0.13, "Ni4": -0.22, "As1": -1.19, "As2": -1.01, "As3": -0.81, "As4": -0.92}, "mean_basin_volumes_Å3": {"Hf": 13.3, "Zr": 13.5, "Ti": 10.5, "Ni": 12.9, "As": 20.5}}, "structure": {"cell": {"a": 6.352, "b": 3.773, "c": 7.128, "beta": 90.2}, "sites": [["Hf", "1a", 0, 0, 0], ["Zr", "1b", 0.4627, 0.5, 0.51], ["Ti", "1b", 0.9515, 0.5, 0.3734], ["Ni", "1a", 0.1194, 0, 0.6298], ["Ni", "1a", 0.6282, 0, 0.2459], ["Ni", "1b", 0.3333, 0.5, 0.1338], ["Ni", "1b", 0.864, 0.5, 0.7468], ["As", "1a", 0.2378, 0, 0.3137], ["As", "1a", 0.7508, 0, 0.5757], ["As", "1b", 0.2429, 0.5, 0.8166], ["As", "1b", 0.7061, 0.5, 0.0626]], "relaxed_in": "r²SCAN", "starting_structure": "a calculated one from the Open Quantum Materials Database"}, "ground_state": {"method": "r²SCAN", "program": "our DFT code", "energy_above_hull_meV_per_atom": 23, "magnetic_order": "none"}, "run_times": {"this_property": ["Our DFT code, r²SCAN single point with Bader charges (11 atoms, 512 k-points): 38 s on 16 vCPUs (AMD EPYC)."]}}